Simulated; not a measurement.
{"formula": "UNi4Al", "space_group": "F-43m", "property": "optical response and colour of a metal", "method": {"name": "r²SCAN", "program": "dft", "known_error": "In our tests on 21 metals, its reflectance near 633 nm missed the measured one by 4 percentage points in the median, but by 19 to 28 in copper, TiN and AuAl₂, and in an earlier test by 38 in VN."}, "notes": ["The spectrum is that of independent particles, without local fields or spin–orbit coupling. The free electrons' damping isn't calculated, but taken as 0.1 eV. The transitions between bands are smeared by 0.1 eV, and their lifetimes, which would smooth peaks and dips, are left out.", "A reflectance is a flat surface's at normal incidence, and the colour is that of its mirror reflection in daylight. They and ε are means over polarisations. The film is free-standing and has that mean ε, and the sunlight is AM1.5G. The sphere is far smaller than the wavelength, and a value for a range is a mean over photon energy. The dip is the lowest clear local minimum from 390 to 750 nm, and its place is only rough.", "These are the figures of the magnetic order that is given, and can change much with that order. The plasma energy and colour can be far off if the moments are false. Correlation, which makes the electrons of a narrow f band heavier, is left out, so the real plasma energies are probably lower. r²SCAN misplaces the f levels of uranium, so the transitions from or to them are unreliable.", "The lowest plasmon is taken as the first energy at which ε₁ rises through zero with an ε₂ under 2, or under 5 if that zero is sharp. The strongest peak of energy loss can lie far higher. Over 8 eV ε₁ often grazes zero, so the plasmon can be many eV wide, and another zero could have counted. Its energy hasn't been tested against measurement.", "The remaining notes are on the crystal's structure and ground state.", "A partly filled 5f shell has several states in r²SCAN, and a calculation can end in one that is up to 0.1 eV per atom above the lowest, with another gap and another ranking of the magnetic orders. In our tests, r²SCAN's volumes for metals with moments on uranium ran from 4% too small to 7% too large.", "DFT can miss strong correlation in the 5f bands of uranium, so the real states at the Fermi level may be quite different.", "r²SCAN can give a metal moments that are too large, or that the real one lacks, and can choose the wrong order."], "caution": "The crystal's structure or ground state is in some doubt; see the notes after the results.", "values": {"unscreened_plasma_energy_of_free_electrons_eV": 2.82, "lowest_plasmon_eV": 16.02, "interband_onset_eV": null, "reflectance_percent": {"450 nm": 59, "550 nm": 52, "633 nm": 54, "650 nm": 55}, "permittivity_at_633_nm": {"ε1": 3.2, "ε2": 23}, "dip_in_reflectance": {"wavelength_nm": 580, "reflectance_percent": 50}, "interband_ε2": {"0.5 eV": 66, "0.75 eV": 40, "1 eV": 41, "1.25 eV": 45, "1.5 eV": 26, "2 eV": 22, "3 eV": 19, "5 eV": 12}, "colour_CIELAB": {"L*": 78, "a*": 1, "b*": -5, "C*": 5}, "sunlight_absorbed_by_an_opaque_piece_percent": 42, "daylight_through_a_10_nm_film_percent": 19, "absorption_of_a_small_sphere_in_water_um2_per_um3": {"400 to 700 nm": 11, "700 to 1350 nm": 4.1}, "mean_interband_ε2_from_800_to_2500_nm": 42}, "structure": {"cell": {"a": 6.848}, "sites": [["U", "4a", 0, 0, 0], ["Ni", "16e", 0.6233, 0.6233, 0.6233], ["Al", "4c", 0.25, 0.25, 0.25]], "relaxed_in": "r²SCAN", "starting_structure": "a calculated one from the Materials Project"}, "ground_state": {"method": "r²SCAN", "program": "dft", "energy_above_hull_meV_per_atom": 57, "magnetic_order": "ferrimagnetic"}, "notes_on_the_results": {"notes": ["The mean ε₁ first rises through zero at 0.31 eV, but with an ε₂ of 90 that is too damped to count as a plasmon. The lowest zero that is sharp, or has little loss, is the plasmon at 16.02 eV.", "The mean ε₂ of the transitions between bands is already over 1 at 0.3 eV, the lowest energy that is looked at, so no onset is given. A clear window, in which it stays under 1 just above the plasmon, is looked for only where the plasmon lies under 5 eV.", "The absorption of a small sphere of it in water has no strong, clear peak between 0.5 and 5 eV, but rises to 45 μm² per μm³ by 5 eV. The sphere's plasmon needs ε₁ near −3.5 and a small ε₂.", "The remaining notes are on the crystal's structure and ground state.", "The ground state's moments on uranium are the spins alone, without the orbital moments that spin–orbit coupling brings. The real moments on uranium, and their order, may be quite different, and in many such metals they vanish.", "Spin–orbit coupling takes the ground state's density of states at the Fermi level from 0.53 to 0.74 per eV per atom. So large a change may come from a sharp peak, and is then unreliable."]}, "run_times": {"this_property": ["r²SCAN single point with independent-particle optics (6 atoms, 10×10×10 k-mesh, 58 empty bands, spin-polarised): 4.5 min on 4 vCPUs (AMD EPYC)."]}}